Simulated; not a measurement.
{"formula": "P4ON6", "space_group": "Pnnm", "property": "point defect", "of": {"defect": "Si on N's site", "site": ["N", "4g", 0.1021, 0.137, 0]}, "method": {"name": "r²SCAN supercell at one k-point, searched from several starting structures in PBEsol, corrected for its size, and set against HSE06's band edges", "program": "VASP 6.6.1, with our DFT code for the band edges and the permittivity, and pydefect 0.10.1 for the correction", "known_error": "Twenty-four acceptors' levels were 0.26 eV from measured ones on average, and mostly too deep; formation energies were 0.5 eV off for Schottky and Frenkel pairs, nearly all in halides, and a like calculation of neutral oxygen vacancies was 0.8 eV off."}, "notes": ["The remaining notes are on the crystal's structure and ground state.", "The gap in r²SCAN is typically 20 to 30% too narrow, by our tests."], "caution": "Some of these results are doubtful; see the notes after them.", "values": {"stable_charges": null, "transition_levels": null, "formation_energy_with_fermi_level_at_valence_band_top_eV": null, "formation_energy_with_fermi_level_in_mid_gap_eV": null}, "structure": {"cell": {"a": 6.115, "b": 6.859, "c": 6.839}, "sites": [["P", "4e", 0, 0, 0.1859], ["P", "4g", 0.2057, 0.36, 0], ["O", "2c", 0, 0.5, 0], ["N", "4g", 0.1021, 0.137, 0], ["N", "8h", 0.1754, 0.8795, 0.2986]], "relaxed_in": "r²SCAN", "starting_structure": "a calculated one from the Materials Project"}, "ground_state": {"method": "r²SCAN", "program": "our DFT code", "energy_above_hull_meV_per_atom": 0, "magnetic_order": "none"}, "notes_on_the_results": {"notes": ["Charges from +3 to −1 were calculated, in a supercell of 88 atoms whose images lie 11.5 Å apart. There, at one mean-value k-point, away from Γ, VASP relaxed 17 defect structures with PBEsol, and then, with r²SCAN, the best at each charge that the defect held. A relaxation stops, often at its first step in the second functional, once it is predicted to gain under 4 meV more in the first or 8 meV in the second, and that gain is counted. One that runs out of steps may have up to 50 meV left. The size correction (after Kumagai and Oba) uses a static permittivity of 6.0 to 7.6 by axis. Of two sites it is on the one that is lowest at a charge of −1, by 0.67 eV in PBEsol. Its other charges were started only there, and on another site its levels may differ.", "The band edges are HSE06's, by our DFT code, 6.0 eV apart. Aligned by the mean electrostatic potential, HSE06's valence-band top lies 0.65 eV below r²SCAN's, and its conduction-band bottom 0.26 eV above r²SCAN's, whose gap is 5.11 eV with the supercell's settings. Unless it is said below, a deep level stays put while those edges move, so its depth changes by that edge's shift.", "The defect's levels aren't settled, since at a charge of +2 the whole cell rearranged. Started from the same rearrangement, the perfect supercell gains nothing that matters in PBEsol, so the rearrangement is the defect's own, and reaches too far for this cell.", "The study goes on without counting those runs of the defect, so none of the numbers below is settled. As the Fermi level rises through the gap, the defect's charge goes from +3 to 0, then −1. (+3/0) lies 1.82 eV above the valence-band top and 4.20 eV below the conduction-band bottom. It takes more than one electron at once (negative U), and there the charge +2 lies 1.95 eV higher and +1 lies 0.50 eV higher. (0/−1) lies 2.03 eV above the valence-band top and 3.99 eV below the conduction-band bottom. A missing state could only deepen the acceptor level.", "At a charge of −1, it has 3 P at 2.18 to 2.25 Å, where N had 3 P at 1.66 to 1.70 Å, and lies 1.1 Å off the site, and 4 N atoms have moved 0.7 Å off their sites. At a charge of 0, with one unpaired electron and 63% of the atoms' spin on one Si, it has 3 P at 2.14 to 2.21 Å, where N had 3 P at 1.66 to 1.70 Å, and lies 0.7 Å off the site, and 2 N atoms have moved 0.8 to 1.0 Å away from the defect's site. At a charge of +3, it has 3 N at 1.89 to 2.11 Å, where N had 3 P at 1.66 to 1.70 Å (of which 3 P are now 2.99 to 4.53 Å away), and lies 3.0 Å off the site, and one P atom has moved 1.1 Å away from the defect's site.", "Formation energy, not settled: 6.07 eV with the Fermi level in mid-gap (1.59 eV at the valence-band top and 3.06 eV at the conduction-band bottom), with chemical potentials, counted from the elements at 0 K, of −2.90 eV for Si and −0.68 eV for N, in equilibrium with elemental P, solid PON from the Materials Project and solid Si₅O(PO₄)₆ from the Materials Project. By these energies the crystal can't form from N₂ and O₂ at 1000 K and 1 bar (−1.03 eV for N and −1.10 eV for O), so the growth that needs the least of those gases is taken, whether or not it is the best.", "At a charge of 0 the defect can capture an electron from the conduction-band bottom, which frees 3.99 eV. Its luminescence isn't settled, since its levels aren't, so these numbers are only for information. The atoms then move, by 6.9 amu^½ Å in mass-weighted distance, and give 1.20 eV to phonons, so the emission peaks at 2.79 eV. Of that relaxation, 0.29 eV is the correction for the cell's size, mostly for the ions' polarisation beyond it. The motion and its forces are only those within the cell. By the forces that set off that motion, the phonons' mean energy is 66 meV, and so the Huang–Rhys factor is 18. That makes the band 0.66 eV wide at half its height in the cold, and 0.72 eV at 300 K. The two states' parabolas cross 1.6 eV up, which is the classical barrier to capture without light. Any error in HSE06's gap passes into these energies.", "At a charge of +3, +2 and +1 at least one starting structure didn't settle, or rearranged the whole cell, and is left out.", "These further numbers aren't settled. Another state at a charge of +2 isn't counted, since the whole cell rearranged. If it is counted, then by r²SCAN's own states, at +3, +2, +1, 0 and −1, the uncounted state at a charge of +2 misses being stable by 0.65 eV.", "At a charge of +3 it has moved so far that it is really an interstitial beside a vacancy. Only the nearest neighbours are listed, so longer bonds may be left out."]}, "run_times": {"this_property": ["Our DFT code, r²SCAN single point (22 atoms, 36 k-points): 8 s on 4 vCPUs (AMD EPYC).", "Our DFT code, HSE06 single point with band energies (22 atoms, 3×3×3 k-mesh, bands at 7 k-points): 84 s on 16 vCPUs (AMD EPYC).", "Our DFT code, r²SCAN single point with band energies (22 atoms, 90 k-points, bands at 4 k-points): 13 s on 4 vCPUs (AMD EPYC).", "Our DFT code, r²SCAN DFPT Γ-point phonons, permittivity and Born charges with their ground state (22 atoms, 36 k-points, further k-points of its own for the field's response): 30 s on 16 vCPUs (AMD EPYC).", "pydefect, finite-size charge corrections, 22 runs: 2 to 3 s each on 4 vCPUs (AMD EPYC), summing to 45 s.", "Its runs, timed or not, include those on the perfect crystal, and any on an element, but not those behind its hull of competing phases."]}}